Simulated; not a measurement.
{"series": "The Σ77 (645)[11-2] symmetric tilt boundary in bcc crystals", "what_changes": "the crystal", "about": "These values are gathered from the members' own records, and the series may have further members that aren't given here. A pair of members is compared in the methods that have both. The methods disagree on it if two put it in opposite orders, each by more than any stated margin, and it's otherwise too close to tell if one is within that margin. Signs are counted likewise. A percentage is null where the mean size is within the margin. Agreement between methods doesn't show that they're right.", "quantities": [{"quantity": "the boundary's energy, in J/m²", "methods_and_checks": ["DFT at 0 K in the DFT code, on the lowest form that a search with potentials found, but for any that was set aside. r²SCAN relaxed it, and PBEsol and RPBE are single points, scaled to their own bulk volumes. The parted faces keep the boundary's repeat, with no larger reconstruction, and may keep part of the boundary. This sort missed its lab check, of clean boundaries in metals. The median of three of our higher-energy boundaries stood for a polycrystal. The energies were measured hot, and ours are at 0 K. Works of separation are unchecked."], "members": [{"member": "Mo", "r²SCAN": 2.081, "PBEsol": 2.022, "RPBE": 1.854}, {"member": "W", "r²SCAN": 2.717, "PBEsol": 2.594, "RPBE": 2.414}], "agreement": {"margin": 0.02, "all methods": {"on_each_member's_sign": {"agree": 2, "disagree": 0}, "on_each_pair's_order": {"agree": 1, "disagree": 0}}, "PBEsol against r²SCAN": {"on_each_member's_sign": {"agree": 2, "disagree": 0}, "on_each_pair's_order": {"agree": 1, "disagree": 0}, "mean_difference": -0.091, "mean_absolute_difference_as_percent_of_the_mean_size": 3.8, "mean_absolute_difference_in_changes_between_members_as_percent_of_their_mean_size": 10.1}, "RPBE against r²SCAN": {"on_each_member's_sign": {"agree": 2, "disagree": 0}, "on_each_pair's_order": {"agree": 1, "disagree": 0}, "mean_difference": -0.265, "mean_absolute_difference_as_percent_of_the_mean_size": 11.0, "mean_absolute_difference_in_changes_between_members_as_percent_of_their_mean_size": 11.9}}}, {"quantity": "the work of separation, in J/m²", "methods_and_checks": ["DFT at 0 K in the DFT code, on the lowest form that a search with potentials found, but for any that was set aside. r²SCAN relaxed it, and PBEsol and RPBE are single points, scaled to their own bulk volumes. The parted faces keep the boundary's repeat, with no larger reconstruction, and may keep part of the boundary. This sort missed its lab check, of clean boundaries in metals. The median of three of our higher-energy boundaries stood for a polycrystal. The energies were measured hot, and ours are at 0 K. Works of separation are unchecked."], "members": [{"member": "Mo", "r²SCAN": 4.47, "PBEsol": 4.78, "RPBE": 3.85}, {"member": "W", "r²SCAN": 5.13, "PBEsol": 5.34, "RPBE": 4.45}], "agreement": {"margin": 0.04, "all methods": {"on_each_member's_sign": {"agree": 2, "disagree": 0}, "on_each_pair's_order": {"agree": 1, "disagree": 0}}, "PBEsol against r²SCAN": {"on_each_member's_sign": {"agree": 2, "disagree": 0}, "on_each_pair's_order": {"agree": 1, "disagree": 0}, "mean_difference": 0.26, "mean_absolute_difference_as_percent_of_the_mean_size": 5.4, "mean_absolute_difference_in_changes_between_members_as_percent_of_their_mean_size": 15.2}, "RPBE against r²SCAN": {"on_each_member's_sign": {"agree": 2, "disagree": 0}, "on_each_pair's_order": {"agree": 1, "disagree": 0}, "mean_difference": -0.65, "mean_absolute_difference_as_percent_of_the_mean_size": 13.5, "mean_absolute_difference_in_changes_between_members_as_percent_of_their_mean_size": 9.1}}}, {"quantity": "the excess volume, in Å³/Å²", "methods_and_checks": ["DFT at 0 K in the DFT code, on the lowest form that a search with potentials found, but for any that was set aside. r²SCAN relaxed it, and PBEsol and RPBE are single points, scaled to their own bulk volumes. The parted faces keep the boundary's repeat, with no larger reconstruction, and may keep part of the boundary. This sort missed its lab check, of clean boundaries in metals. The median of three of our higher-energy boundaries stood for a polycrystal. The energies were measured hot, and ours are at 0 K. Works of separation are unchecked."], "members": [{"member": "Mo", "r²SCAN": 0.23}, {"member": "W", "r²SCAN": 0.28}]}]}